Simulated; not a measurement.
{"formula": "K4AgPu3Se8", "space_group": "R-3m", "property": "plasma frequency and Fermi velocity", "method": {"name": "r²SCAN+rVV10", "program": "The DFT code and BoltzTraP2 26.3.1", "known_error": "In our tests on 28 metals, its plasma frequencies missed the measured ones by 13% in the median and were mostly too high, most of all in the magnets Fe and FeSn, at 1.7 and 2.6 times the measured."}, "notes": ["BoltzTraP2 interpolated the bands from 366 irreducible k-points. The sums over the Fermi surface are at 300 K, without spin–orbit coupling. The plasma frequency is Drude's, unscreened. All electrons are taken to have one mean free path λ, which isn't calculated. Correlations that make electrons heavier are left out.", "In reality an actinide's 5f bands are much changed by spin–orbit coupling and by correlation, which are left out, so these figures are only a rough guide wherever those bands reach the Fermi level.", "These are the figures of the magnetic order that is given, and can change much with that order.", "The remaining notes are on the crystal's structure and ground state.", "A partly filled 5f shell has several states in r²SCAN, and a calculation can end in one that is up to 0.1 eV per atom above the lowest, with another gap and another ranking of the magnetic orders.", "r²SCAN puts the filled 5f levels of plutonium too high and the empty ones too low, which can close a gap, and then makes its magnetic order unreliable.", "r²SCAN+rVV10 can give a metal moments that are too large, or that the real one lacks, and can choose the wrong order."], "caution": "Some of these results are doubtful; see the notes after them.", "structure": {"cell": {"a": 8.417, "c": 22.518}, "sites": [["K", "3a", 0, 0, 0], ["K", "9e", 0.5, 0, 0], ["Ag", "3b", 0, 0, 0.5], ["Pu", "9d", 0.5, 0, 0.5], ["Se", "6c", 0, 0, 0.2378], ["Se", "18h", 0.1638, 0.8362, 0.0986]], "relaxed_in": "r²SCAN+rVV10", "starting_structure": "a calculated one from the Alexandria database"}, "values": {"plasma_frequency_eV": 0.25, "rms_fermi_velocity_1e5_m_per_s": 0.35, "resistivity_times_mean_free_path_1e-16_ohm_m2": 296, "lowest_plasma_frequency_eV": 0.03, "highest_plasma_frequency_eV": 0.31, "resistivity_times_mean_free_path_along_best_axis_1e-16_ohm_m2": 198, "resistivity_times_mean_free_path_along_worst_axis_1e-16_ohm_m2": null, "spin_polarisation_of_current_percent": 100}, "ground_state": {"method": "r²SCAN+rVV10", "program": "dft", "energy_above_hull_meV_per_atom": 45, "magnetic_order": "ferromagnetic", "kind_of_order_is_decided_in_this_method": false}, "notes_on_the_results": {"notes": ["The plasma frequency is 0.31 eV in the ab plane and 0.03 along c, with a root mean square of 0.25.", "The resistivity times λ is 198 × 10⁻¹⁶ Ω m² in the ab plane and 16000 along c, with a harmonic mean of 296. A product of over 999 isn't given as a value, since it is only rough, and the k-mesh's noise can make it far too low.", "The mean plasma frequency is 0.25 eV for the majority spin and 0.01 eV for the minority spin, which add in squares. In these sums the two spins have 0.56 and 0.00 states per eV and atom. With one relaxation time, the current's spin polarisation is 100%, in favour of the majority spin.", "A plasma frequency under 0.2 eV may be mostly the k-mesh's noise.", "The remaining notes are on the crystal's structure and ground state.", "The ground state's moments on plutonium are the spins alone, without the orbital moments that spin–orbit coupling brings. The real moments on plutonium, and their order, may be quite different, or they may vanish.", "The magnetic order is undecided, since the lowest states are too close to rank with confidence."]}, "run_times": {"this_property": ["r²SCAN+rVV10 single point with band energies, 7 runs (16 atoms, 8×8×8 k-mesh, spin-polarised): from 5.2 min (bands at 146 k-points) to 11 min (bands at 320 k-points) on 32 vCPUs, summing to 58 min.", "BoltzTraP2, band interpolation and Boltzmann transport, 4 runs (16 atoms, 13 bands): from 2 s (28 irreducible k-points) to 3 s (366 irreducible k-points) on 4 vCPUs (AMD EPYC), summing to 10 s.", "Together these used 31 vCPU-hours."]}}